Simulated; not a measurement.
{"formula": "GaN", "space_group": "F-43m", "property": "the optical frequencies, with the atoms that move in each", "method": {"name": "lattice dynamics at Γ, starting from the crystal as relaxed in vdW-DF2", "program": "VASP 6.6.1", "run_in": "vdW-DF2", "as_run": ["VASP calculated the vibrations at Γ from displacements in vdW-DF2, for the relaxed crystal."], "in_general": "The harmonic frequencies at the zone centre of the primitive cell are calculated in the ground state's own method and magnetic order, for a metal or an insulator. They leave out the longitudinal shift, anharmonicity and the rest of the zone, so they can't show that a crystal is stable. Against 15 or more crystals' measurements, r²SCAN's and HSE06's highest frequency was typically 2 or 3% off, more if soft. Our DFT code gives the force constants, or VASP the forces on displaced atoms, from which our own scripts take them. The scripts impose the crystal's symmetry and the acoustic sum rule, and find the modes."}, "notes": ["VASP calculated the vibrations at Γ from displacements in vdW-DF2, for the relaxed crystal."], "values": {"lowest_optical_vibration_at_Γ_in_cm⁻¹": 485, "highest_vibration_at_Γ_without_the_longitudinal_shift_in_cm⁻¹": 485}, "structure": {"cell": {"a": 4.638}, "sites": [["Ga", "4a", 0, 0, 0], ["N", "4c", 0.25, 0.25, 0.25]], "relaxed_in": "vdW-DF2", "starting_structure": "a calculated one from the Open Quantum Materials Database"}, "notes_on_the_results": {"notes": ["Optical vibrations at Γ in cm⁻¹: 485 (×3). Its kinetic energy is 83% N and 17% Ga. In a polar crystal these are the transverse frequencies.", "Each element's frequency in cm⁻¹, if one of its atoms moved in every primitive cell, all in step, with the other atoms held, as a root mean square over sites and directions: Ga 198 and N 442. That leaves out the forces between an atom and its own copies, the nearest 3.3 Å away, so an atom that moved alone could be far faster. The root mean square of all the frequencies at Γ, with the three acoustic ones as zero, is 343 cm⁻¹."]}, "run_times": {"this_calculation": ["VASP, vdW-DF2 forces in one displaced cell for Γ phonons, 2 runs (2 atoms, 10×10×10 k-mesh): 33 s each on 16 vCPUs."]}}